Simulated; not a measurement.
{"title": "A matched pair for the selective deposition of Mo: MoCl₅, with pyridine as the inhibitor, on Mo(110) and on SiOCH", "precursor": "MoCl₅ [molybdenum pentachloride]", "inhibitor": "pyridine", "co-reactant": "H₂ [hydrogen]", "series": ["Selective deposition: MoCl₅ [molybdenum pentachloride], after each inhibitor, on two surfaces. The first is bare Mo(110), and the second is methylated amorphous SiO₂ (a model of SiOCH), with 2.8 Si–CH₃ and 1.4 OH per nm²", "Selective deposition: MoCl₅ [molybdenum pentachloride], after pyridine, on two surfaces. The first is bare Mo(110), and the second is each member in turn"], "method": "Plane-wave PAW DFT, on periodic slabs. Learned potentials quenched any glass and proposed the poses and paths, and r²SCAN+rVV10 refined the lowest, so it gives the structures, bond lengths and charges. The other functionals' energies are single points on those structures, with hybrids only where the slab has a gap. A lower pose or path may exist, and only a few sorts of first reaction were searched. On a layer those were up to three sorts at what is left of the surface, and one attack on the inhibitor.", "known_errors": "Such calculations failed our test of whether they predict a measured selectivity. A kinetic rule, which we fixed beforehand, turned their energies into a call of growth on one surface, on the other, or with no selectivity. It was right for 22 of 50 published cases (44%), where always saying “no selectivity” is right for 25. Of the 25 selective cases it got 6 and had 3 backwards, and it called 9 of the other 25 selective. Where all the functionals agreed it was right for 19 of 38. On 24 further cases it got 11, as does that same guess. This tests the slabs, the energies and that rule together, and says nothing of any one energy's accuracy. The simpler comparisons of rates that are given here weren't tested themselves, and neither they nor the methods' agreement should be read as a forecast of whether or where a film grows. Each surface is one small, ideal patch, which is taken to stay as it is. A rate is that of the most reactive site that was found, however scarce, so a face with few such sites can seem as reactive as one with many. Steps, grain boundaries, dirt, later reactions, the precursor's decomposition in the gas and the growth of nuclei are left out, so a ratio of first steps' rates isn't a film's selectivity. This method's transition states missed our check against measurements: r²SCAN+rVV10 put 18 of 19, mostly of small molecules on silicon and metals, lower against the gas than experiments do, and was off by 0.38 eV on average (76% of their mean size, or 3.7 decades in a rate at 250 °C), and rev-vdW-DF2 by 0.30 eV (59%). A second check judged r²SCAN+rVV10's mean errors by pass marks that we fixed beforehand. Its measurements are mostly of small molecules, and its desorptions mostly of weakly bound ones, near 200 K. The 55 free-energy barriers to desorption from metals were 22% off, mostly too high, which passes, but is no better than guessing one value for all (rev-vdW-DF2 was 30% off, mostly too low, and misses). Without Au and Ag r²SCAN+rVV10's error is 32%, which would miss. The 31 on bare oxides and graphite were 18% off, which passes (rev-vdW-DF2 was 29% off, and misses). The 20 prefactors of desorption were 1.5 decades off, mostly too high, which only just passes, but is no better than guessing one value for all. The 16 free-energy barriers to a first reaction on metals were 26% off, mostly too low, which misses (rev-vdW-DF2 was 26% off, mostly too low, and misses). The 14 free-energy barriers to a layer's decomposition on metals were 51% off, mostly too high, which misses, and is no better than guessing one value for all (rev-vdW-DF2 was 50% off, and misses). The worst was four times too high, in a perfect layer that left its fragments no free site, and 3 more layers gave no value. The 10 chances that a precursor reacts at a collision were 4.2 decades off, too high in 8, which misses, and is no better than guessing one value for all (rev-vdW-DF2 was 4.0 decades off, too high in 8, and misses). About half of those references are our estimates from the dose that saturates a face, whereas the calculation is for its best site. The 12 chances that H₂ or CH₄ reacts at a collision with a metal were 1.6 decades off, too high in 12, which passes (rev-vdW-DF2 was 1.0 decades off, too high in 10, and passes). The 43 full layers' densities were 27% off, which misses. On metals the outcome was right for 42 of 43 molecules that react on heating, and 18 of 27 that leave whole, which misses. Another 5 of its slowest cases hadn't ended. No rate was checked for a precursor of Mo, Ru or Hf, on a native oxide, or for any precursor on a layer. The SiOCH slab may not be in its lowest form. ", "definitions": "Energies are electronic ones, in eV, with no zero-point term. A binding energy, a top and a reaction energy count from the surface and the molecule apart, and are negative where they lie lower. A reaction's top is its highest saddle, or what stands in for one, and its products may lie higher still. Its barrier is that top above the whole molecule's bound state, as it's given. No barrier was searched between that state and the gas or a path's start, so the desorption barrier is taken as the binding's size. A reaction's values are those of the site where its path was followed, and its product may lie lower at another. A table of the fastest reaction's rates takes each method's own fastest at each temperature. But on a layer each reaction's way in from the gas was followed too, and gives the top where it's the harder step. A layer's loss counts from the intact layer, with any co-reactant apart. It's that of one of the better-held molecules, so a weaker one may go sooner, and the last ones later. A method that has no value for it is given r²SCAN+rVV10's in the fates. Those and the uptakes are a freshly dosed layer's, before any co-reactant. A star marks what is bound to the surface, and ·H a molecule or ligand that has taken up a hydrogen.", "rates": {"about": "Rates are by transition-state theory, from each named method's energies on r²SCAN+rVV10's structures, with a value for each temperature. The spread is the range of the methods' logarithms. rev-vdW-DF2 and optB88-vdW are close kin, so their agreement shows little. Gases are ideal, with their translation, rigid rotation, symmetry number and spin. Calculated vibrations are r²SCAN+rVV10's harmonic ones, of the whole molecule and of the surface's light atoms that it engages. A small imaginary one counts as real, and any under 50 cm⁻¹ is raised to that. Vibrations from the clean face are r²SCAN+rVV10's harmonic ones for the same sort of state without the inhibitor, so they leave out any entropy that crowding takes. Estimated vibrations come from a rule of ours, which turns a gas's rigid motions into soft vibrations and is fitted to calculated ones, so their prefactors are only typical ones. On 919 calculated states, most of them outside that fit, it misses the free energy's thermal part by 12% on average (about 13-fold in a rate at 280 °C), and by far more with bulky ligands, so it's shifted to match a like calculated state where there is one. Every site is taken to cover 0.2 nm², to match the calculated one, to ignore its neighbours and to trap each molecule that strikes it while it's empty. Desorption follows from that by detailed balance. “At once” marks a constant over kT/h, about 10¹³ s⁻¹, where this theory fails and no spread is given. A reaction's rate is how fast an unreacted site is converted for good, if that were its only reaction. A product can fall back until its by-product leaves, or until a further step uses it up, which is assumed to take a second. Only the time that a site spends unreacted is counted, so a rate can exceed that step's. A reaction with no barrier, whose product lies below the bound molecule, is taken straight from the gas, with no wait as that molecule, so its rate is an upper limit. A layer's group that leaves as a molecule counts as lost only once it's in the gas. An H atom that splits off an arriving molecule on a metal is assumed not to return. The rate includes the wait for a molecule, so it can't exceed the collisions, and methods that all reach that limit may still differ on the barrier. Tunnelling, other conformers and a weakly bound molecule's free gliding are left out, so the spread isn't the whole error. These are single steps on an ideal face, and not rates of growth.", "celsius": [250, 400, 550], "pressures_Pa": {"precursor": 10, "inhibitor": 100, "co-reactant": 100}}, "surfaces": {"Mo(110)": {"is": "bare Mo(110)", "work_function_eV": {"r²SCAN+rVV10": 4.74}}, "SiOCH": {"is": "methylated amorphous SiO₂ (a model of SiOCH), with 2.8 Si–CH₃ and 1.4 OH per nm²", "note": "This is one patch of 1.5 nm² of one glass, whose sites differ from each other and from other patches'. It has strained small rings, and hollows about 5 Å deep. Its methyls are all on top, where a real low-k film also has them inside, and often pores.", "slab's_band_edges_from_the_vacuum_eV": {"r²SCAN+rVV10": {"highest_filled": -7.73, "lowest_empty": -1.43}, "HSE06-D3(BJ)": {"highest_filled": -8.57, "lowest_empty": -1.24}}}}, "precursor_on_the_clean_surfaces": {"Mo(110)": {"cell": "1.12 nm², 64 atoms before the gas, 3×3 k-points and 510 eV", "doubts": ["Some of these results are doubtful; see the notes after them."], "whole_molecule": {"held_by": "4 bonds between its Mo and the face's Mo and 8 bonds between its Cl and the face's Mo", "shortest_distances_Å": {"its Mo to the face's Mo": 2.58, "its Cl to the face's Mo": 2.41}, "its_most_stretched_bond": "Mo–Cl, by 16%", "bader_charge_of_the_bound_molecule_e": -1.8, "binding_energy_eV": {"r²SCAN+rVV10": -6.78, "rev-vdW-DF2": -6.31, "optB88-vdW": -6.23, "spread": "0.55 eV (8%)"}, "vibrations": "calculated", "desorption": {"log10_prefactor_per_second_at_400_C": 17.4, "log10_rate_constant_per_second": {"r²SCAN+rVV10": [-46.6, -32.3, -23.3], "rev-vdW-DF2": [-42.0, -28.8, -20.4], "optB88-vdW": [-41.3, -28.2, -19.9], "spread": [5.3, 4.1, 3.4]}}}, "fastest_reaction_by_r²SCAN+rVV10_at_400_C": {"equation": "MoCl₅ → MoCl₄* + Cl*", "doubts": ["Some of these results are doubtful; see the notes after them."], "sort": "scission of its Mo–Cl bond", "bader_charge_of_the_gas's_atoms_at_its_end_e": -2.19, "reaction_energy_eV": {"r²SCAN+rVV10": -7.56, "rev-vdW-DF2": -6.98, "optB88-vdW": -6.85, "spread": "0.71 eV (9%)"}, "vibrations": "calculated", "notes_on_the_results": {"doubts": ["No barrier was found on the path to its product, so its rate is an upper limit."]}}, "log10_rate_of_the_fastest_reaction_per_site_per_second": {"r²SCAN+rVV10": [4.1, 4.1, 4.0], "rev-vdW-DF2": [4.1, 4.1, 4.0], "optB88-vdW": [4.1, 4.1, 4.0], "spread": [0.0, 0.0, 0.0]}, "notes_on_the_results": {"doubts": ["The search for poses also met a reacted state (MoCl₅ → MoCl₃* + Cl* + Cl*) at about -7.7 eV in r²SCAN+rVV10, below the bound molecule and every product on the surface that is given. No path to it is given, so the molecule may be held more firmly than these values and rates suggest."]}}, "SiOCH": {"cell": "1.45 nm², 109 atoms before the gas, 1×1 k-points and 540 eV", "whole_molecule": {"held_by": "1 bond between its Mo and the face's O and 1 hydrogen bond between its Cl and the face's H", "shortest_distances_Å": {"its Mo to the face's O": 2.27, "its Cl to the face's H": 2.47}, "its_most_stretched_bond": "Mo–Cl, by 5%", "bader_charge_of_the_bound_molecule_e": -0.06, "binding_energy_eV": {"r²SCAN+rVV10": -0.8, "rev-vdW-DF2": -0.65, "optB88-vdW": -0.86, "HSE06-D3(BJ)": -0.87, "spread": "0.22 eV (27%)"}, "vibrations": "calculated", "desorption": {"log10_prefactor_per_second_at_400_C": 17.2, "log10_rate_constant_per_second": {"r²SCAN+rVV10": [10.8, 12.3, 13.1], "rev-vdW-DF2": [12.3, "at once", "at once"], "optB88-vdW": [10.3, 11.8, 12.8], "HSE06-D3(BJ)": [10.1, 11.7, 12.7], "spread": [2.2, null, null]}}}, "fastest_reaction_by_r²SCAN+rVV10_at_400_C": {"equation": "O–H* + MoCl₅ → O–MoCl₄* + HCl", "sort": "exchange of its Cl with the face's O–H", "lengths_at_its_top_Å": {"O–H, parting": 1.3, "H–Cl, forming": 1.47, "Mo–O, forming": 1.99}, "barrier_eV": {"r²SCAN+rVV10": 0.65, "rev-vdW-DF2": 0.59, "optB88-vdW": 0.6, "HSE06-D3(BJ)": 0.65, "spread": "0.06 eV (9%)"}, "top_eV": {"r²SCAN+rVV10": -0.15, "rev-vdW-DF2": -0.06, "optB88-vdW": -0.25, "HSE06-D3(BJ)": -0.22, "spread": "0.19 eV (127%)"}, "reaction_energy_with_the_by_product_in_the_gas_eV": {"r²SCAN+rVV10": -0.33, "rev-vdW-DF2": -0.28, "optB88-vdW": -0.42, "HSE06-D3(BJ)": -0.54, "spread": "0.26 eV (79%)"}, "desorption_barrier_of_the_by_product_eV": {"r²SCAN+rVV10": 0.28, "rev-vdW-DF2": 0.27, "optB88-vdW": 0.37, "HSE06-D3(BJ)": 0.33, "spread": "0.10 eV (36%)"}, "vibrations": "calculated", "log10_prefactor_per_second_at_400_C": 12.5}, "log10_rate_of_the_fastest_reaction_per_site_per_second": {"r²SCAN+rVV10": [0.8, 0.4, 0.2], "rev-vdW-DF2": [0.0, -0.3, -0.3], "optB88-vdW": [1.8, 1.2, 0.8], "HSE06-D3(BJ)": [1.5, 1.0, 0.7], "spread": [1.8, 1.5, 1.1]}}}, "inhibitor_on_the_clean_surfaces": {"Mo(110)": {"cell": "1.12 nm², 64 atoms before the gas, 3×3 k-points and 510 eV", "whole_molecule": {"held_by": "1 bond between its N and the face's Mo and 9 bonds between its C and the face's Mo", "shortest_distances_Å": {"its N to the face's Mo": 2.08, "its C to the face's Mo": 2.2}, "its_most_stretched_bond": "C–N, by 6%", "bader_charge_of_the_bound_molecule_e": -1.15, "binding_energy_eV": {"r²SCAN+rVV10": -3.17, "rev-vdW-DF2": -2.86, "optB88-vdW": -2.65, "spread": "0.52 eV (16%)"}, "vibrations": "calculated", "desorption": {"log10_prefactor_per_second_at_400_C": 17.9, "log10_rate_constant_per_second": {"r²SCAN+rVV10": [-12.4, -5.6, -1.4], "rev-vdW-DF2": [-9.4, -3.3, 0.6], "optB88-vdW": [-7.4, -1.7, 1.8], "spread": [5.0, 3.9, 3.2]}}}, "fastest_reaction_by_r²SCAN+rVV10_at_400_C": {"equation": "pyridine → C₅H₄N* + H*, by C–H scission", "doubts": ["Some of these results are doubtful; see the notes after them."], "sort": "scission of one of its C–H bonds", "lengths_at_its_top_Å": {"C–H, parting": 1.66}, "bader_charge_of_the_gas's_atoms_at_its_end_e": -1.78, "barrier_eV": {"r²SCAN+rVV10": 0.82, "rev-vdW-DF2": 0.76, "optB88-vdW": 0.78, "spread": "0.06 eV (7%)"}, "top_eV": {"r²SCAN+rVV10": -2.35, "rev-vdW-DF2": -2.1, "optB88-vdW": -1.87, "spread": "0.48 eV (20%)"}, "reaction_energy_eV": {"r²SCAN+rVV10": -3.29, "rev-vdW-DF2": -2.95, "optB88-vdW": -2.74, "spread": "0.55 eV (17%)"}, "vibrations": "calculated", "log10_prefactor_per_second_at_400_C": 13.5, "notes_on_the_results": {"doubts": ["By r²SCAN+rVV10 at 400 °C its H could return within a second, so its rate holds only if that H is carried off."]}}, "log10_rate_of_the_fastest_reaction_per_site_per_second": {"r²SCAN+rVV10": [5.4, 5.4, 5.3], "rev-vdW-DF2": [5.4, 5.4, 5.3], "optB88-vdW": [5.4, 5.4, 5.3], "spread": [0.0, 0.0, 0.0]}}, "SiOCH": {"cell": "1.45 nm², 109 atoms before the gas, 1×1 k-points and 540 eV", "whole_molecule": {"held_by": "1 hydrogen bond between its N and the face's H", "shortest_distances_Å": {"its N to the face's H": 1.63}, "bader_charge_of_the_bound_molecule_e": 0.08, "binding_energy_eV": {"r²SCAN+rVV10": -0.84, "rev-vdW-DF2": -0.81, "optB88-vdW": -0.98, "HSE06-D3(BJ)": -0.92, "ωB97M-V": -0.82, "spread": "0.17 eV (20%)"}, "vibrations": "calculated", "desorption": {"log10_prefactor_per_second_at_400_C": 16.3, "log10_rate_constant_per_second": {"r²SCAN+rVV10": [9.4, 11.0, 12.0], "rev-vdW-DF2": [9.7, 11.2, 12.1], "optB88-vdW": [8.1, 9.9, 11.1], "HSE06-D3(BJ)": [8.6, 10.4, 11.4], "ωB97M-V": [9.6, 11.1, 12.1], "spread": [1.6, 1.3, 1.0]}}}, "reactions": "None was found, of the sorts that are searched."}}, "inhibitor_layers": {"Mo(110)": {"form": "a layer of C₅H₄N from pyridine, held by N–Mo and C–Mo bonds (pyridine → C₅H₄N* + ½ H₂)", "molecules_in_the_cell": 7, "molecules_per_nm2": 4.6, "height_Å": 5.1, "bonds_to_the_face": {"C–Mo": {"for_each_molecule": 2.7, "mean_Å": 2.32}, "N–Mo": {"for_each_molecule": 2.3, "mean_Å": 2.28}}, "share_of_the_face_hidden_from_above": 0.93, "widest_opening_from_above_Å": 1.1, "widest_opening_with_one_missing_Å": 1.5, "energy_of_adding_the_first_eV": {"r²SCAN+rVV10": -2.46, "rev-vdW-DF2": -2.28, "optB88-vdW": -2.1, "spread": "0.36 eV (15%)"}, "loss_by_H₂": {"equation": "C₅H₄N* + H₂ → pyridine + H*", "doubts": ["Some of these results are doubtful; see the notes after them."], "top_eV": {"rev-vdW-DF2": 0.14, "optB88-vdW": 0.24}, "reaction_energy_with_the_by_product_in_the_gas_eV": {"r²SCAN+rVV10": 0.96, "rev-vdW-DF2": 0.82, "optB88-vdW": 0.85, "spread": "0.14 eV (15%)"}, "vibrations": "calculated", "log10_rate_per_molecule_per_second": {"r²SCAN+rVV10": [-5.9, -0.7, 1.7], "rev-vdW-DF2": [-2.7], "optB88-vdW": [-2.4, 1.1, 1.9]}, "notes_on_the_results": {"doubts": ["Its path passes through a minimum at -1.45 eV in r²SCAN+rVV10, and its rate includes the wait there, with another state's vibrations standing in for that minimum's.", "Its saddle is DFT's version of a proposed path's top, and wasn't joined to the reactants and the product, so a higher one may lie on the way.", "The saddle relaxes back to a split H₂, whose energy is known only in r²SCAN+rVV10. The other methods' rates shift that by their median difference in 35 like losses on this face.", "The layer is crowded, in that its weakest molecule gains 1.4 eV less than a lone one in r²SCAN+rVV10. Any one molecule's loss can relieve that, so a fast loss may only thin the layer."]}}}, "SiOCH": {"no_layer": "No layer was built, since by r²SCAN+rVV10 the whole molecule leaves within a second even at 100 °C, and no reaction that was found would leave a lasting product within an hour at 1 kPa and up to 400 °C."}}, "precursor_on_a_full_layer": {"Mo(110)": {"cell": "1.54 nm², with 158 atoms in the slab and its layer, 2×2 k-points and a cutoff of 510 eV", "doubts": ["Some of these results are doubtful; see the notes after them."], "not_searched": ["No further reaction was searched, since in the learned potential the precursor reacts freely with the face itself."], "whole_molecule": {"held_by": "the charge that it has traded with the surface, with no bond or hydrogen bond, going by distances", "shortest_distances_Å": {"its Cl to an inhibitor's H": 2.54}, "height_of_its_Mo_above_the_undisturbed_layer's_highest_heavy_atom_Å": 2.6, "bader_charge_of_the_bound_molecule_e": -0.9, "binding_energy_eV": {"r²SCAN+rVV10": -2.51, "rev-vdW-DF2": -2.02, "optB88-vdW": -2.28, "spread": "0.49 eV (20%)"}, "vibrations": "estimated", "desorption": {"log10_prefactor_per_second_at_400_C": 16.8, "log10_rate_constant_per_second": {"r²SCAN+rVV10": [-6.0, -0.9, 2.3], "rev-vdW-DF2": [-1.2, 2.8, 5.4], "optB88-vdW": [-3.7, 0.9, 3.8], "spread": [4.8, 3.7, 3.1]}}}, "fastest_reaction_by_r²SCAN+rVV10_at_400_C": {"equation": "MoCl₅ → MoCl₄* + Cl*, where the product has changes beyond this equation (1 more Cl parted from the Mo)", "doubts": ["Some of these results are doubtful; see the notes after them."], "sort": "scission of its Mo–Cl bond", "reaction_energy_eV": {"r²SCAN+rVV10": -2.32, "rev-vdW-DF2": -1.68, "optB88-vdW": -1.66, "spread": "0.66 eV (28%)"}, "vibrations": "from the clean face and estimated", "notes_on_the_results": {"doubts": ["No barrier was found on the path to its product. By r²SCAN+rVV10 at 400 °C its product mostly falls back, so its rate rests on the assumed further step, and would be higher if that is quicker.", "That nothing hinders its way from the gas is the learned potential's finding alone.", "Other bonds changed too, or an inhibitor was pushed up, and the energies include that."]}}, "note_on_the_rates": "They take the molecule to wait as the bound ion, whose coverage isn't known. An empty site's rate, which is an upper limit, has a log10 of 2.3 at 400 °C in r²SCAN+rVV10.", "log10_rate_of_the_fastest_reaction_per_site_per_second": {"r²SCAN+rVV10": [-3.0, -2.6, -2.4], "rev-vdW-DF2": [-4.4, -3.7, -4.6], "optB88-vdW": [-7.1, -5.8, -5.2], "spread": [4.1, 3.2, 2.8]}, "notes_on_the_results": {"doubts": ["The bound precursor is partly or wholly an ion, with no bond to the face or the layer. Such ions repel, so this binding holds only for about one to a cell, and doesn't show that they would fill the sites. No hybrid checked that transfer of charge, which semilocal functionals tend to overstate."]}}}, "precursor_on_a_layer_with_one_molecule_missing": {"Mo(110)": {"cell": "1.54 nm², with 148 atoms in the slab and its layer, 2×2 k-points and a cutoff of 510 eV", "doubts": ["Some of these results are doubtful; see the notes after them."], "not_searched": ["No further reaction was searched, since in the learned potential the precursor reacts freely with the face itself."], "whole_molecule": {"held_by": "the charge that it has traded with the surface, with no bond or hydrogen bond, going by distances", "shortest_distances_Å": {"its Cl to the face's Mo": 3.49}, "height_of_its_Mo_above_the_undisturbed_layer's_highest_heavy_atom_Å": 1.6, "bader_charge_of_the_bound_molecule_e": -0.99, "binding_energy_eV": {"r²SCAN+rVV10": -2.58, "rev-vdW-DF2": -1.99, "optB88-vdW": -2.3, "spread": "0.59 eV (23%)"}, "vibrations": "estimated", "desorption": {"log10_prefactor_per_second_at_400_C": 16.8, "log10_rate_constant_per_second": {"r²SCAN+rVV10": [-6.6, -1.4, 1.9], "rev-vdW-DF2": [-1.0, 3.0, 5.5], "optB88-vdW": [-3.9, 0.7, 3.6], "spread": [5.6, 4.4, 3.6]}}}, "fastest_reaction_by_r²SCAN+rVV10_at_400_C": {"equation": "MoCl₅ → MoCl₄* + Cl*", "doubts": ["Some of these results are doubtful; see the notes after them."], "sort": "scission of its Mo–Cl bond", "reaction_energy_eV": {"r²SCAN+rVV10": -3.24, "rev-vdW-DF2": -2.6, "optB88-vdW": -2.65, "spread": "0.64 eV (20%)"}, "vibrations": "from the clean face and estimated", "notes_on_the_results": {"doubts": ["No barrier was found on the path to its product, so its rate is an upper limit.", "That nothing hinders its way from the gas is the learned potential's finding alone."]}}, "log10_rate_of_the_fastest_reaction_per_site_per_second": {"r²SCAN+rVV10": [4.1, 4.1, 4.0], "rev-vdW-DF2": [4.1, 3.9, 1.1], "optB88-vdW": [4.1, 4.0, 1.4], "spread": [0.0, 0.2, 2.9]}, "other_reactions": [{"equation": "MoCl₅ → its products* (Mo–Cl parted)", "doubts": ["Some of these results are doubtful; see the notes after them."], "r²SCAN+rVV10": {"reaction_energy_eV": -2.87}, "notes_on_the_results": {"doubts": ["No barrier was found.", "That nothing hinders its way from the gas is the learned potential's finding alone.", "Its product has a MoCl₄ with no bond to the face or the layer. Whether that would stay wasn't calculated."]}}], "notes_on_the_results": {"doubts": ["The bound precursor is partly or wholly an ion, with no bond to the face or the layer. Such ions repel, so this binding holds only for about one to a cell, and doesn't show that they would fill the sites. No hybrid checked that transfer of charge, which semilocal functionals tend to overstate."]}}}, "comparison": {"about": "These are calculated steps on ideal slabs, and no forecast of whether or where a film grows, even where the methods agree. A rule that we built on such steps called 22 of 50 published cases of selective deposition rightly (44%), where always saying “no selectivity” gets 25. What follows comes from the same states as the rates above. The precursor's uptake is how often an empty site gains it for at least a second. Where the bound molecule stays that long, every collision is assumed to count, less any that a calculated saddle before that state turns back. Otherwise it's the collisions times the chance of its likeliest reaction that leaves its central atom there. It has a range where a product can fall back or carry that atom off, or where the whole molecule, if it ignored its neighbours, would fill most sites but leaves within a second, as the further step that uses that state up takes a second or no time. Where r²SCAN+rVV10 has a by-product leave within that second, its calculated exit is the further step, and gives no range. By our own criterion the inhibitor stays where a lone molecule takes the layer's form within 100 s at 100 Pa, and then can't return to the gas within a second. A form that loses an H to a metal, or an acidic one to a bare metallic nitride's N or a metal's adsorbed O (whose hop to the metal is assumed), stays instead unless it's over 0.2 eV uphill in free energy, with that H adsorbed or gone as H₂ at 0.1 Pa, and always where we lack the H's energy. The layer is then taken to be complete, unless heat removes one of its molecules, or takes one over the top of a scission on a metal (other than a β hydrogen's), within a second, which may only thin it, and the precursor then has no rate. Nor has it where a form that wouldn't last crosses such a top, or loses one of two fragments other than H, sooner than it returns to the gas. Otherwise, where no form stays the surface is taken to be clean, though a few molecules may still break there, and where only another form does, whose layer wasn't calculated, the precursor has no rate. A layer is full by our own cut-off on what a further molecule gains, and a missing molecule's site is as it was before the inhibitor came. Further bonds, cross-links and reactions of a molecule's leftover ligands are left out, and only a few sorts of loss were searched. A form that has given off a by-product is assumed not to return, though on a hydroxylated oxide it might, by taking a neighbouring OH's proton.", "the_inhibitor's_fate": {"Mo(110)": {"note": "These leave out its decomposition, which has no calculated rate.", "r²SCAN+rVV10": ["stays unless it decomposes", "stays unless it decomposes", "stays unless it decomposes"], "rev-vdW-DF2": ["stays unless it decomposes", "stays unless it decomposes", "stays unless it decomposes"], "optB88-vdW": ["stays unless it decomposes", "stays unless it decomposes", "stays unless it decomposes"]}, "SiOCH": {"r²SCAN+rVV10": ["doesn't stay", "doesn't stay", "doesn't stay"], "rev-vdW-DF2": ["doesn't stay", "doesn't stay", "doesn't stay"], "optB88-vdW": ["doesn't stay", "doesn't stay", "doesn't stay"], "HSE06-D3(BJ)": ["doesn't stay", "doesn't stay", "doesn't stay"], "ωB97M-V": ["doesn't stay", "doesn't stay", "doesn't stay"]}}, "log10_of_the_precursor's_uptake_on_Mo(110)_over_that_on_SiOCH": {"without the inhibitor": {"r²SCAN+rVV10": [3.3, 3.7, 3.9], "rev-vdW-DF2": [4.2, 4.3, 4.4], "optB88-vdW": [2.3, 2.9, 3.2], "spread": [1.9, 1.4, 1.2]}}, "at_400_C": {"the inhibitor": "By r²SCAN+rVV10, on Mo(110) the inhibitor stays unless it decomposes, and on SiOCH it doesn't stay. On Mo(110) H₂ removes a better-held molecule of the layer in very roughly 10^1 s (C₅H₄N* + H₂ → pyridine + H*, +1.0 eV), which may only thin it, as it's crowded. What that leaves can differ from the calculated gap. On Mo(110) no rate is given for the layer's loss by heat. The film's own surface is like Mo(110), so in this model further doses of the inhibitor would fare on the film as they do there.", "without the inhibitor": "By r²SCAN+rVV10, on Mo(110) the precursor binds by 6.8 eV and stays, and is assumed to be taken up at every collision, which is an upper limit, as any barrier on its way in is left out. On SiOCH the precursor is taken up by reacting (O–H* + MoCl₅ → O–MoCl₄* + HCl), at about 10^0 s⁻¹. Its calculated uptake is at least tenfold faster on Mo(110) by all 3 methods. It's over 1 s⁻¹ on both by r²SCAN+rVV10 and optB88-vdW."}}}